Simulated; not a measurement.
{"series": "Guests put into the same voids of amorphous Ta₄₀W₃₅Si₂₅, in which only the guest changes", "guest": "Hf", "host": "amorphous Ta₄₀W₃₅Si₂₅", "what": "One extra Hf atom, put in turn into each cell's roomiest void and the roomiest that lies 4.5 Å or more from that, and the lowest way that was found out of the place in which it comes to rest. That can be the site of a host atom, which it has pushed away. These are single hops, often uphill or with neighbours moving too, and not a path across the film.", "method": "Plane-wave PAW DFT in our DFT code, in neutral cells at the host's own lattice, with a Gaussian smearing of 0.1 eV and no vibrational terms. r²SCAN relaxed the atoms to about 0.025 eV/Å, and ran climbing-image elastic bands to 0.06, at the one k-point (¼, ¼, ¼) and without the program's default test that a top has only one unstable direction. Its energies are single points with a search for lower electronic states, on a shifted 2×2×2 mesh, with a smooth cutoff centred on 510 eV, and are extrapolated to no smearing. PBEsol and RPBE have the same structures, scaled to the host's volume in that functional, with no relaxation or search of their own, so a very low barrier can come out negative. They start from r²SCAN's state, or for a foreign guest from V to Ni afresh, with a moment on it.", "search": "The learned potential PET-MAD-S 1.6 let the guest fall, up to six times, to any lower state that it found within 2 Å or behind a barrier under 0.3 eV. It then pulled it in up to 16 directions until it rested in a well 2 Å or more away, and relaxed up to six of those paths. r²SCAN ran up to four of the lowest. From r²SCAN's start, another learned potential then made bands to up to 32 points around the guest, and r²SCAN ran up to three of the lowest. Where r²SCAN met a lower start, both searches proposed again from there, for up to six rounds in all. r²SCAN's lowest band from the last start that moves the guest 1.8 Å or more is given, with any that ends in a well preferred. In 3 of the voids a like guest's result pointed to a much lower path or site, so its path, or its whole structure with this guest in its place, was tried too, with more rounds from any lower start. ", "definitions": "The solution energy is the cell's with the guest, less the host's and that of an atom of the guest's element. Where the host relaxed to a lower state once the guest was taken out, that state is the reference (host_settled_by_eV). The barrier is the path's top over its start, and the top over the element is the sum of those two. Any settling of the glass along the path counts in its top and end. An element's reference is its crystal, relaxed in each functional: hexagonal close-packed Hf. A rate is (kT/h) exp(−barrier/kT), with that prefactor assumed, for a guest that is already at the start. It ignores the hop back, and so is no rate of diffusion. Neighbours lie within 0.45 Å of the sum of the two covalent radii. Charges and volumes are Bader's, and are null where the program warned of unstable basins at or beside the guest, and for Be, whose charges proved erratic. Moments are Hirshfeld's, and in a host that is otherwise no magnet a small one on the cell alone may be an artefact. atoms_near lists those within 3.6 Å of the guest, by their x, y and z from it in Å. band is at the one k-point, and gives each image's distance of the guest from its start in Å, and its energy in eV. Of the other bands, an unfinished one was usually stopped as too high, so its top is no saddle, and one to no well ends under 0.05 eV below its top. band's_warnings are the program's own codes. estimated_change_at_a_relaxed_volume_eV comes from the pressures and the bulk modulus, and isn't included in any value.", "lab_check": "This missed its check. It rests on three loose measurements of Cu's activation energy, with a mark of 25% on average. The last probably includes the energy of solution, and our mean top over the element is 58% under it. We found no value that we could use for amorphous Ta–N, Ta–Si–N, Ti–Si–N, W–N or a carbide. In 32 scored cases in metallic glasses the same barrier was on average 53% off, and too low in all. So these single hops' barriers and rates shouldn't be taken for those of long-range diffusion. No solution energy was checked.", "known_errors": "Sites differ, so in nitrides and carbides a case's mean solution energy has a standard error of about 0.24 eV (34% of its typical size), and its mean barrier one of 0.23 eV (18%). In other hosts those are 0.16 eV (26%) and 0.18 eV (16%). A missed path leaves a barrier too high, and a missed site leaves a solution energy too high and usually its barrier too low. A settling of the glass that no run exposed counts as binding, and leaves a solution energy too low. The later rounds of the search lowered the first round's top by over 0.1 eV in 161 of 791 voids. In 5% of hops the motion across the top is chiefly the host's, so the barrier of the guest's own step may differ. In 15 cases, a search twice as hard from another seed moved 90 solution energies by a mean of 0.24 eV (31% of their mean size): 22 down and 14 up by over 0.1 eV, and at worst by 2.0. It moved 88 barriers by a mean of 0.29 eV (22% of their mean size): 22 down and 24 up by over 0.1 eV, and at worst by 2.5. It moved those 15 cases' mean barriers by a mean of 0.16 eV (12% of their mean size). Going from the one k-point to the mesh moved 1309 barriers of voids and vacancies by a mean of 0.05 eV (5% of their mean size), and a 3×3×3 mesh then moved 16 voids' barriers by a mean of 0.02 eV (1% of their mean size). VASP's r²SCAN, on the same structures, differed from 23 barriers by a mean of 0.005 eV (0.5% of their mean size). The test of a top's order left 13 voids' barriers unchanged, 12 of them in metallic glasses. Three more, in trial cells of nitrides, gave no comparison, as the repeat found a lower start. No larger cell was tried.", "the_host": {"cells": "3 periodic cells with no surface, chosen from four or five for a low energy and no strong Bragg peak, though so small a cell can be partly ordered or demixed. Learned potentials quenched them from the melt (NEP89, under 1 GPa, at about 4 and 60 K/ps). The learned PET-MAD-S 1.6 annealed each briefly and kept whichever of 570 or more local disturbances, swaps of unlike atoms among them, lowered it, and r²SCAN relaxed it to about zero stress. Such a glass can still settle further, and a deposited film can be more porous, less pure or crystalline.", "atoms_in_a_cell": {"Si": 25, "Ta": 40, "W": 35}, "in_r²SCAN_without_spin": {"density_g_cm3": 14.7, "one_cell's_rough_bulk_modulus_GPa": 240, "states_at_the_Fermi_level_per_eV_and_atom": 0.52, "mean_Bader_charges_e": {"Si": -0.92, "Ta": 0.78, "W": -0.23}}}, "over_the_voids": {"solution_energy_eV": {"count": 6, "mean": {"r²SCAN": 1.41, "PBEsol": 1.26, "RPBE": 1.37}, "methods'_agreement_beyond_0.05_eV": {"on_each_member's_sign": {"agree": 6, "disagree": 0}, "on_each_pair's_order": {"agree": 14, "disagree": 0, "too_close_to_tell": 1}}}, "barrier_eV": {"count": 6, "mean": {"r²SCAN": 1.52, "PBEsol": 1.49, "RPBE": 1.47}, "r²SCAN's_range": [0.88, 3.17], "r²SCAN's_standard_error": 0.36, "methods'_agreement_beyond_0.05_eV": {"on_each_member's_sign": {"agree": 6, "disagree": 0}, "on_each_pair's_order": {"agree": 13, "disagree": 0, "too_close_to_tell": 2}}}, "top_over_the_element_eV": {"count": 6, "mean": {"r²SCAN": 2.92, "PBEsol": 2.76, "RPBE": 2.84}, "r²SCAN's_range": [2.03], "r²SCAN's_standard_error": 0.25, "methods'_agreement_beyond_0.05_eV": {"on_each_member's_sign": {"agree": 6, "disagree": 0}, "on_each_pair's_order": {"agree": 15, "disagree": 0}}}}, "voids": [{"cell": 1, "solution_energy_eV": {"r²SCAN": 1.12, "PBEsol": 1.08, "RPBE": 1.06}, "barrier_eV": {"r²SCAN": 1.15, "PBEsol": 1.15, "RPBE": 1.23}, "top_over_the_element_eV": {"r²SCAN": 2.27, "PBEsol": 2.23, "RPBE": 2.3}, "end_over_start_eV": {"r²SCAN": -0.61, "PBEsol": -0.58}, "log10_of_the_hop's_rate_per_s": {"100 °C": {"r²SCAN": -2.7, "PBEsol": -2.6, "RPBE": -3.7, "spread": 1.1}, "400 °C": {"r²SCAN": 4.5, "PBEsol": 4.6, "RPBE": 3.9, "spread": 0.7}}, "in_r²SCAN": {"start's_distance_from_the_void_Å": 1.0, "at_the_start": {"neighbours": {"Si": {"count": 3, "shortest_Å": 2.52, "mean_Å": 2.69}, "Ta": {"count": 7, "shortest_Å": 2.76, "mean_Å": 3.23}, "W": {"count": 4, "shortest_Å": 2.73, "mean_Å": 2.91}}, "charge_e": 1.15, "volume_Å³": 13.6, "moment_μB": 0.0, "atoms_near": "Si 2.32 0.95 0.27; W -2.29 -1.30 -0.70; Si -0.21 -2.65 -0.64; Ta -1.43 2.36 0.01; W -0.59 -0.51 -2.67; Si -2.46 0.17 1.37; Ta 2.24 -1.73 0.63; W 1.36 0.29 2.57; Ta -0.49 -2.09 2.09; Ta 0.64 2.08 -2.29; W -0.91 1.47 2.69; Ta 1.00 2.99 1.44; Ta 2.78 0.07 -2.20"}, "host_atoms_displaced_over_1_Å_at_the_start": {"Si": 1, "Ta": 2}, "rise_in_the_cell's_pressure_on_insertion_GPa": 2.89, "estimated_change_at_a_relaxed_volume_eV": {"solution_energy": -0.17, "barrier": -0.05}, "at_the_top": {"neighbours": {"Si": {"count": 3, "shortest_Å": 2.49, "mean_Å": 2.68}, "Ta": {"count": 7, "shortest_Å": 2.63, "mean_Å": 3.17}, "W": {"count": 3, "shortest_Å": 2.58, "mean_Å": 2.74}}, "charge_e": 0.9, "volume_Å³": 14.0, "moment_μB": 0.0}, "moving_most_across_the_top": "Si, 2.5 Å from the guest", "at_the_end": {"neighbours": {"Si": {"count": 4, "shortest_Å": 2.58, "mean_Å": 2.73}, "Ta": {"count": 6, "shortest_Å": 2.65, "mean_Å": 3.05}, "W": {"count": 5, "shortest_Å": 3.09, "mean_Å": 3.49}}, "charge_e": 1.09, "volume_Å³": 14.4, "moment_μB": 0.0}, "jump_Å": 3.06, "neighbours_left_behind": 7, "other_atoms_that_moved_over_1_Å": ["Si 1.8", "Si 1.5", "Ta 1.5", "Ta 1.2"], "band": [[0.0, 0.0], [0.2, 0.17], [0.6, 0.72], [0.9, 1.26], [0.9, 0.82], [0.9, 0.99], [1.1], [1.4, 0.68], [1.8, 0.4], [2.6, -0.18], [3.1, -0.44]], "other_bands'_tops_eV": ["1.35", "1.60", "1.95"], "moved_with_spin": false, "rise_in_the_cell's_pressure_from_start_to_top_GPa": 0.37}}, {"cell": 1, "took_the_site_of_a_host_atom": "Ta", "solution_energy_eV": {"PBEsol": 0.15, "RPBE": 0.18}, "barrier_eV": {"r²SCAN": 3.17, "PBEsol": 3.09, "RPBE": 3.08}, "top_over_the_element_eV": {"PBEsol": 3.24, "RPBE": 3.26}, "end_over_start_eV": {"r²SCAN": 2.98, "PBEsol": 2.92, "RPBE": 2.92}, "log10_of_the_hop's_rate_per_s": {"100 °C": {"r²SCAN": -29.9, "PBEsol": -28.9, "RPBE": -28.7, "spread": 1.2}, "400 °C": {"r²SCAN": -10.6, "PBEsol": -10.0, "RPBE": -9.9, "spread": 0.7}}, "in_r²SCAN": {"start's_distance_from_the_void_Å": 1.9, "at_the_start": {"neighbours": {"Si": {"count": 5, "shortest_Å": 2.59, "mean_Å": 2.88}, "Ta": {"count": 5, "shortest_Å": 3.03, "mean_Å": 3.23}, "W": {"count": 4, "shortest_Å": 2.74, "mean_Å": 3.03}}, "volume_Å³": 13.9, "moment_μB": 0.0, "atoms_near": "Si -1.68 1.39 1.39; Si 1.45 0.85 2.14; W 0.84 -2.45 -0.87; Si 0.00 1.09 -2.59; W 2.80 -0.27 0.21; W -1.12 -1.25 -2.51; Ta -2.91 0.23 -0.82; Si -1.91 -2.33 -0.44; Ta -1.24 2.67 -0.91; Si 0.95 3.00 0.82; Ta 1.89 -0.69 -2.55; Ta 1.57 -1.81 2.21; Si -1.05 -2.18 2.35; W -0.68 0.06 3.47; Ta 2.07 2.43 -1.54"}, "host_atoms_displaced_over_1_Å_at_the_start": {"Si": 1, "Ta": 1}, "rise_in_the_cell's_pressure_on_insertion_GPa": 2.86, "estimated_change_at_a_relaxed_volume_eV": {"solution_energy": -0.17, "barrier": -0.09}, "at_the_top": {"neighbours": {"Si": {"count": 5, "shortest_Å": 2.68, "mean_Å": 2.82}, "Ta": {"count": 4, "shortest_Å": 2.73, "mean_Å": 3.03}, "W": {"count": 3, "shortest_Å": 2.71, "mean_Å": 3.0}}, "charge_e": 1.2, "volume_Å³": 14.6, "moment_μB": 0.0}, "moving_most_across_the_top": "the guest", "at_the_end": {"neighbours": {"Si": {"count": 5, "shortest_Å": 2.69, "mean_Å": 2.8}, "Ta": {"count": 4, "shortest_Å": 2.72, "mean_Å": 3.02}, "W": {"count": 3, "shortest_Å": 2.71, "mean_Å": 2.99}}, "charge_e": 1.21, "volume_Å³": 14.5, "moment_μB": 0.0}, "jump_Å": 2.37, "neighbours_left_behind": 8, "other_atoms_that_moved_over_1_Å": ["Ta 2.1", "Si 1.6"], "band": [[0.0, 0.0], [0.1, 0.43], [0.2, 0.71], [0.2, 0.15], [0.1, 0.86], [0.1, 1.46], [0.3, 1.64], [0.6, 1.92], [1.2, 2.57], [2.3, 3.14], [2.4, 3.08]], "other_bands'_tops_eV": ["3.14", "3.28 (unfinished)"], "moved_with_spin": false, "rise_in_the_cell's_pressure_from_start_to_top_GPa": 0.68}}, {"cell": 2, "barrier_eV": {"PBEsol": 1.09, "RPBE": 0.98}, "end_over_start_eV": {"PBEsol": -0.28, "RPBE": -0.4}, "log10_of_the_hop's_rate_per_s": {"100 °C": {"r²SCAN": -2.4, "PBEsol": -1.8, "RPBE": -0.4, "spread": 2.0}, "400 °C": {"r²SCAN": 4.6, "PBEsol": 5.0, "RPBE": 5.8, "spread": 1.2}}, "in_r²SCAN": {"start's_distance_from_the_void_Å": 0.5, "at_the_start": {"neighbours": {"Si": {"count": 3, "shortest_Å": 2.5, "mean_Å": 2.72}, "Ta": {"count": 6, "shortest_Å": 2.55, "mean_Å": 3.08}, "W": {"count": 6, "shortest_Å": 2.71, "mean_Å": 3.17}}, "charge_e": 0.97, "volume_Å³": 13.5, "moment_μB": 0.0}, "host_atoms_displaced_over_1_Å_at_the_start": {}, "rise_in_the_cell's_pressure_on_insertion_GPa": 2.97, "estimated_change_at_a_relaxed_volume_eV": {"solution_energy": -0.19, "barrier": -0.05}, "at_the_top": {"neighbours": {"Si": {"count": 2, "shortest_Å": 2.56, "mean_Å": 2.56}, "Ta": {"count": 6, "shortest_Å": 2.7, "mean_Å": 2.97}, "W": {"count": 5, "shortest_Å": 2.56, "mean_Å": 3.25}}, "charge_e": 0.91, "volume_Å³": 14.3, "moment_μB": 0.0, "atoms_near": "Si -0.08 1.56 -2.02; W -0.29 1.10 2.29; Si -1.19 -1.34 1.85; Ta -0.96 -0.96 -2.34; Ta 1.02 -2.64 -0.38; Ta -2.37 1.53 -0.47; Ta 2.47 0.37 -1.45; Ta 1.47 -0.95 2.38; W 2.12 1.93 1.07; W -0.16 3.21 0.31; Si 1.46 -1.73 -2.75; Ta -3.28 -1.30 -0.48"}, "moving_most_across_the_top": "Si, 2.6 Å from the guest", "at_the_end": {"neighbours": {"Si": {"count": 2, "shortest_Å": 2.53, "mean_Å": 2.72}, "Ta": {"count": 8, "shortest_Å": 2.66, "mean_Å": 3.11}, "W": {"count": 3, "shortest_Å": 2.72, "mean_Å": 2.88}}, "charge_e": 1.0, "volume_Å³": 14.3, "moment_μB": 0.0}, "jump_Å": 2.14, "neighbours_left_behind": 7, "other_atoms_that_moved_over_1_Å": ["Si 2.1", "Ta 1.5"], "band": [[0.0, 0.0], [0.2, 0.18], [0.2, 0.31], [0.3, 0.85], [0.5, 1.0], [0.9], [1.5, 0.43], [1.9, 0.0], [2.1, -0.22]], "other_bands'_tops_eV": ["1.27", "1.63", "1.42 (unfinished)", "2.32 (unfinished)", "4.03 (unfinished)"], "moved_with_spin": false, "rise_in_the_cell's_pressure_from_start_to_top_GPa": 0.4}}, {"cell": 2, "took_the_site_of_a_host_atom": "Si", "solution_energy_eV": {"r²SCAN": 2.14, "PBEsol": 2.01, "RPBE": 2.04}, "barrier_eV": {"r²SCAN": 0.96, "PBEsol": 0.93, "RPBE": 0.92}, "top_over_the_element_eV": {"r²SCAN": 3.1, "PBEsol": 2.94, "RPBE": 2.97}, "end_over_start_eV": {"r²SCAN": 0.49, "PBEsol": 0.49, "RPBE": 0.54}, "log10_of_the_hop's_rate_per_s": {"100 °C": {"r²SCAN": -0.1, "PBEsol": 0.4, "RPBE": 0.4, "spread": 0.5}, "400 °C": {"r²SCAN": 5.9, "PBEsol": 6.2, "RPBE": 6.2, "spread": 0.3}}, "in_r²SCAN": {"start's_distance_from_the_void_Å": 1.1, "at_the_start": {"neighbours": {"Si": {"count": 3, "shortest_Å": 2.59, "mean_Å": 2.92}, "Ta": {"count": 8, "shortest_Å": 2.7, "mean_Å": 3.05}, "W": {"count": 2, "shortest_Å": 2.6, "mean_Å": 2.99}}, "charge_e": 0.86, "volume_Å³": 15.2, "moment_μB": 0.0}, "host_atoms_displaced_over_1_Å_at_the_start": {"Si": 1}, "rise_in_the_cell's_pressure_on_insertion_GPa": 3.16, "estimated_change_at_a_relaxed_volume_eV": {"solution_energy": -0.21, "barrier": -0.05}, "at_the_top": {"neighbours": {"Si": {"count": 3, "shortest_Å": 2.58, "mean_Å": 2.7}, "Ta": {"count": 7, "shortest_Å": 2.64, "mean_Å": 3.15}, "W": {"count": 3, "shortest_Å": 2.56, "mean_Å": 3.02}}, "charge_e": 0.98, "volume_Å³": 14.5, "moment_μB": 0.0}, "moving_most_across_the_top": "the guest", "at_the_end": {"neighbours": {"Si": {"count": 4, "shortest_Å": 2.63, "mean_Å": 2.77}, "Ta": {"count": 6, "shortest_Å": 2.63, "mean_Å": 3.06}, "W": {"count": 3, "shortest_Å": 2.54, "mean_Å": 2.77}}, "charge_e": 0.9, "volume_Å³": 13.5, "moment_μB": 0.0}, "jump_Å": 2.29, "neighbours_left_behind": 6, "other_atoms_that_moved_over_1_Å": ["W 1.8", "Si 1.7", "Si 1.4", "Si 1.2", "Ta 1.1"], "band": [[0.0, 0.0], [0.3, 0.35], [0.6, 0.43], [0.8, 0.4], [0.9, 0.43], [0.8, 0.42], [0.9, 0.36], [1.0, 0.58], [1.6, 0.93], [2.2, 0.47], [2.3, 0.38]], "other_bands'_tops_eV": ["1.16", "1.16 (unfinished)", "1.17 (unfinished)", "1.35 (unfinished)", "2.69 (unfinished)"], "moved_with_spin": false, "rise_in_the_cell's_pressure_from_start_to_top_GPa": 0.33}}, {"cell": 3, "doubts": ["Some of these results are doubtful; see the notes after them."], "solution_energy_eV": {"r²SCAN": 1.15, "PBEsol": 0.84, "RPBE": 1.09}, "barrier_eV": {"r²SCAN": 0.88, "PBEsol": 0.86, "RPBE": 0.88}, "top_over_the_element_eV": {"r²SCAN": 2.03, "PBEsol": 1.7, "RPBE": 1.98}, "end_over_start_eV": {"r²SCAN": -0.1, "PBEsol": 0.03, "RPBE": -0.06}, "log10_of_the_hop's_rate_per_s": {"100 °C": {"r²SCAN": 1.0, "PBEsol": 1.3, "RPBE": 1.0, "spread": 0.3}, "400 °C": {"r²SCAN": 6.6, "PBEsol": 6.7, "RPBE": 6.5, "spread": 0.2}}, "host_settled_by_eV": {"r²SCAN": 0.33}, "in_r²SCAN": {"start's_distance_from_the_void_Å": 1.3, "at_the_start": {"neighbours": {"Si": {"count": 4, "shortest_Å": 2.66, "mean_Å": 2.93}, "Ta": {"count": 7, "shortest_Å": 2.62, "mean_Å": 3.13}, "W": {"count": 3, "shortest_Å": 2.79, "mean_Å": 3.22}}, "charge_e": 0.89, "volume_Å³": 15.4, "moment_μB": 0.0, "atoms_near": "Ta 1.23 1.32 -1.90; Si 0.96 2.35 0.80; Ta 0.12 -1.66 2.23; W 2.55 -1.00 0.51; Ta -2.69 0.55 0.68; Si -1.25 2.51 -0.54; Ta 0.15 -2.84 -0.56; Si -2.34 -1.50 -1.12; W -1.85 0.92 -2.37; Si 1.65 0.42 2.73; Ta -0.65 1.66 2.81"}, "host_atoms_displaced_over_1_Å_at_the_start": {"Ta": 1}, "rise_in_the_cell's_pressure_on_insertion_GPa": 2.52, "estimated_change_at_a_relaxed_volume_eV": {"solution_energy": -0.17, "barrier": 0.02}, "at_the_top": {"neighbours": {"Si": {"count": 2, "shortest_Å": 2.61, "mean_Å": 2.68}, "Ta": {"count": 6, "shortest_Å": 2.65, "mean_Å": 3.07}, "W": {"count": 6, "shortest_Å": 2.86, "mean_Å": 3.32}}, "charge_e": 1.06, "volume_Å³": 15.0, "moment_μB": 0.0}, "moving_most_across_the_top": "the guest", "at_the_end": {"neighbours": {"Si": {"count": 2, "shortest_Å": 2.58, "mean_Å": 2.68}, "Ta": {"count": 5, "shortest_Å": 2.71, "mean_Å": 3.0}, "W": {"count": 7, "shortest_Å": 2.87, "mean_Å": 3.2}}, "charge_e": 1.25, "volume_Å³": 14.1, "moment_μB": 0.0}, "jump_Å": 2.45, "neighbours_left_behind": 7, "other_atoms_that_moved_over_1_Å": ["Ta 2.3", "Ta 2.1", "Si 2.1", "Ta 1.3"], "band": [[0.0, 0.0], [0.1, 0.12], [0.5, 0.34], [1.1, 0.57], [1.4, 0.52], [1.7, 0.58], [2.0], [2.3, 0.52], [2.4, 0.14], [2.4, 0.06], [2.5, -0.12]], "other_bands'_tops_eV": ["0.74", "2.05 (unfinished)", "5.94 (unfinished)"], "moved_with_spin": false, "rise_in_the_cell's_pressure_from_start_to_top_GPa": -0.2}, "notes_on_the_results": {"doubts": ["The host settled by 0.3 eV around this guest, so its cell is no longer quite the one that other guests met."]}}, {"cell": 3, "solution_energy_eV": {"r²SCAN": 1.41, "PBEsol": 1.18, "RPBE": 1.45}, "barrier_eV": {"PBEsol": 1.85, "RPBE": 1.72}, "top_over_the_element_eV": {"r²SCAN": 3.21, "PBEsol": 3.04, "RPBE": 3.16}, "end_over_start_eV": {"PBEsol": 1.58, "RPBE": 1.45}, "log10_of_the_hop's_rate_per_s": {"100 °C": {"r²SCAN": -11.4, "PBEsol": -12.1, "RPBE": -10.3, "spread": 1.8}, "400 °C": {"r²SCAN": -0.3, "PBEsol": -0.7, "RPBE": 0.3, "spread": 1.0}}, "in_r²SCAN": {"start's_distance_from_the_void_Å": 0.7, "at_the_start": {"neighbours": {"Si": {"count": 3, "shortest_Å": 2.57, "mean_Å": 2.61}, "Ta": {"count": 5, "shortest_Å": 2.66, "mean_Å": 3.0}, "W": {"count": 4, "shortest_Å": 2.77, "mean_Å": 3.1}}, "charge_e": 1.01, "volume_Å³": 14.0, "moment_μB": 0.0, "atoms_near": "Si 1.23 -0.65 -2.16; Si 1.01 -0.40 2.36; Ta -1.56 -0.51 2.10; Si 1.32 1.89 1.36; Ta -0.21 1.61 -2.21; W -1.17 2.40 0.75; W -1.48 -1.04 -2.20; Ta 1.78 -2.25 0.52; W 2.55 1.39 -1.18; Ta -1.11 -3.08 -0.24; Si -3.04 -1.36 -0.13; Ta -3.22 1.07 -0.41"}, "host_atoms_displaced_over_1_Å_at_the_start": {"Si": 1}, "rise_in_the_cell's_pressure_on_insertion_GPa": 2.69, "estimated_change_at_a_relaxed_volume_eV": {"solution_energy": -0.16, "barrier": -0.1}, "at_the_top": {"neighbours": {"Si": {"count": 4, "shortest_Å": 2.64, "mean_Å": 2.79}, "Ta": {"count": 5, "shortest_Å": 2.71, "mean_Å": 3.34}, "W": {"count": 5, "shortest_Å": 2.66, "mean_Å": 3.02}}, "charge_e": 1.21, "volume_Å³": 14.2, "moment_μB": 0.0, "atoms_near": "Si -1.48 0.76 2.06; W 1.78 1.88 0.60; Ta -1.03 -2.26 1.07; Si -1.06 0.46 -2.47; Ta 1.54 0.03 -2.36; Si 1.80 -1.78 1.36; Si -1.20 2.64 0.42; W 0.12 -0.91 2.92; W 1.23 -2.65 -0.94; W 0.32 2.55 -1.77; W -1.08 -2.14 -2.10"}, "moving_most_across_the_top": "the guest", "at_the_end": {"neighbours": {"Si": {"count": 4, "shortest_Å": 2.62, "mean_Å": 2.75}, "Ta": {"count": 6, "shortest_Å": 2.7, "mean_Å": 3.23}, "W": {"count": 5, "shortest_Å": 2.61, "mean_Å": 3.09}}, "charge_e": 1.18, "volume_Å³": 13.6, "moment_μB": 0.0}, "jump_Å": 2.87, "neighbours_left_behind": 5, "other_atoms_that_moved_over_1_Å": ["Ta 1.6", "Ta 1.4", "Ta 1.2", "W 1.2"], "band": [[0.0, 0.0], [0.3, 0.23], [0.8, 1.25], [1.2, 1.87], [1.6, 1.39], [1.6, 1.2], [1.7, 1.0], [1.7, 1.02], [2.0, 1.47], [2.6], [2.9, 1.78]], "other_bands'_tops_eV": ["2.05", "2.05", "2.73 (unfinished)", "3.59 (unfinished)"], "moved_with_spin": false, "rise_in_the_cell's_pressure_from_start_to_top_GPa": 0.75}}], "run_times": ["a search for paths on the learned potential PET-MAD-S 1.6 (101 atoms): 2,637 s on 16 vCPUs (Intel Xeon).", "r²SCAN relaxations and elastic bands in our DFT code, for a guest in a void, 18 runs (101 atoms): 40 to 119 s each on one H100.", "searches for saddles and their ends with a learned potential, and not DFT, 8 runs (101 atoms): 23 to 110 s each on one shared H100.", "searches for lower electronic states, and single points in r²SCAN, PBEsol and RPBE, in our DFT code, 8 runs (100 to 101 atoms): 45 to 143 s each on one H100.", "a search for paths on the learned potential PET-MAD-S 1.6, 2 runs (101 atoms): 1,589 to 1,758 s each on 4 vCPUs (AMD EPYC, Intel Xeon).", "r²SCAN relaxation of an element's crystal in our DFT code (2 atoms): 15 s on 8 vCPUs (AMD EPYC).", "PBEsol relaxation of an element's crystal in our DFT code (2 atoms): 10 s on 8 vCPUs (AMD EPYC).", "RPBE relaxation of an element's crystal in our DFT code (2 atoms): 11 s on 8 vCPUs (AMD EPYC).", "searches for lower electronic states, and single points in r²SCAN, PBEsol and RPBE, in our DFT code, 2 runs (100 atoms): 38 to 43 s each on one H200."]}